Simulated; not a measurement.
{"material": "amorphous GaScO₃ on monolayer WSe₂", "family": "amorphous insulators on monolayer channels", "design": {"channel": "WSe2", "host": "Ga", "guest": "Sc", "share": 0.5, "nitrogen": 0}, "what": "one cell of amorphous GaScO₃", "formula": "Ga23Sc23O69", "method": "Quenched from the melt with the learned potential PET-MAD, which also gave the vibrations, and relaxed with its cell in r²SCAN (our DFT code). The gap with vibrations is from one snapshot, so its difference from the gap at rest is noisy. A gap is at Γ. It passes over one filled level for every 20 anions, and up to as many empty ones that are spread over fewer than ten atoms. The optical permittivity is from r²SCAN in VASP.", "check_against_measurements": {"summary": "This method failed its check, against 20 barriers for holes by photoemission on MoS₂ and WS₂ of one or more layers. A change of insulator was 1.31 eV off (root mean square), where 0.5 was allowed and predicting no change gives 1.28. The values were 1.0 eV off, and the worst, one each of TiO₂ and ZnO, 2.5 eV. Three changes of channel on silica were 0.95 eV off, against 0.57. Six conduction edges by internal photoemission were from 0.4 eV too low to 1.4 eV too high. These figures are from before hydrogen was tethered to the anions in the melt. The channel's gap, which the barrier for electrons subtracts, is unchecked, as are the density, the permittivity and the bonds.", "properties": {}}, "caveats": ["By our own rule, a cell is partly crystallised if its cations' strongest Bragg peak is over half a perfect crystal's. Glassy ones have 0.15 to 0.4 of it, and some lie between.", "The hybrid's gaps of these glasses can miss those of real films by about 2 eV either way. Silica's is 9.9 eV against a measured 8.9 (Afanas'ev and Stesmans, 2000)."], "quench_ps": 15.0, "partly_crystallised": false, "density_g_cm3": 4.149, "optical_permittivity_zz": 3.535, "gap_ev": {"r2scan": 3.86, "hse06": 4.954, "dielectric_dependent_pbe0": 6.014, "dielectric_dependent_pbe0_with_vibrations": 5.469}, "cations": {"Ga": {"anions_around": 4.304, "median_bond_angstrom": 1.867}, "Sc": {"anions_around": 5.739, "median_bond_angstrom": 2.112}}, "largest_force_left_ev_angstrom": 0.04, "structure_from_learned_potential": {"lattice_angstrom": [[11.444, 0.0, 0.0], [0.0, 11.444, 0.0], [0.0, 0.0, 11.444]], "sites_fractional": [["Ga", 0.9028, 0.1423, 0.53], ["O", 0.3601, 0.1129, 0.9027], ["O", 0.425, 0.2493, 0.3776], ["O", 0.0096, 0.4441, 0.5824], ["O", 0.3449, 0.1558, 0.6474], ["O", 0.1595, 0.2338, 0.351], ["Ga", 0.3345, 0.3493, 0.1039], ["Ga", 0.9548, 0.0833, 0.8486], ["O", 0.0657, 0.6149, 0.9514], ["Sc", 0.8814, 0.8663, 0.6604], ["O", 0.3428, 0.0036, 0.1668], ["O", 0.3442, 0.8172, 0.0194], ["Sc", 0.3043, 0.1313, 0.3089], ["Sc", 0.5053, 0.4199, 0.3132], ["Sc", 0.7422, 0.6078, 0.6541], ["O", 0.028, 0.3936, 0.0359], ["O", 0.0637, 0.8593, 0.0407], ["Sc", 0.2145, 0.8762, 0.1405], ["O", 0.9117, 0.6751, 0.6149], ["O", 0.8474, 0.2704, 0.4331], ["Ga", 0.5785, 0.1611, 0.3882], ["Ga", 0.9753, 0.745, 0.9799], ["O", 0.4431, 0.8233, 0.5057], ["O", 0.2384, 0.0131, 0.4335], ["Ga", 0.9256, 0.5165, 0.9992], ["Ga", 0.424, 0.7338, 0.9044], ["O", 0.6039, 0.4856, 0.1724], ["O", 0.7162, 0.0822, 0.3307], ["O", 0.8482, 0.9978, 0.7711], ["O", 0.0139, 0.5784, 0.3678], ["O", 0.1833, 0.5647, 0.7426], ["O", 0.117, 0.7811, 0.7606], ["O", 0.5336, 0.0033, 0.0424], ["O", 0.5981, 0.2009, 0.5502], ["Sc", 0.0153, 0.6348, 0.7594], ["Sc", 0.3774, 0.0019, 0.558], ["O", 0.5405, 0.4185, 0.4978], ["O", 0.6809, 0.8301, 0.3319], ["O", 0.2662, 0.3645, 0.5382], ["Ga", 0.9275, 0.5522, 0.4955], ["Ga", 0.0941, 0.9435, 0.4623], ["O", 0.0355, 0.209, 0.5998], ["Sc", 0.3327, 0.7224, 0.3828], ["O", 0.3754, 0.4781, 0.1868], ["O", 0.7169, 0.8013, 0.6985], ["O", 0.4769, 0.2583, 0.0936], ["Sc", 0.7411, 0.7694, 0.1494], ["Ga", 0.0769, 0.7203, 0.368], ["O", 0.9751, 0.0625, 0.4023], ["O", 0.035, 0.953, 0.6123], ["Ga", 0.535, 0.8758, 0.3763], ["Ga", 0.9707, 0.9687, 0.1154], ["Sc", 0.6311, 0.337, 0.0814], ["Sc", 0.9017, 0.2633, 0.0334], ["O", 0.9299, 0.2194, 0.2065], ["Ga", 0.4348, 0.4452, 0.8742], ["O", 0.5332, 0.9846, 0.6694], ["O", 0.1373, 0.3231, 0.7821], ["Sc", 0.7204, 0.3479, 0.5439], ["Ga", 0.7247, 0.7742, 0.8637], ["Ga", 0.4865, 0.5694, 0.5132], ["O", 0.8981, 0.762, 0.8386], ["Ga", 0.4654, 0.8734, 0.1187], ["O", 0.0996, 0.0183, 0.1985], ["O", 0.4068, 0.4119, 0.7197], ["O", 0.6443, 0.0916, 0.8507], ["O", 0.3294, 0.5999, 0.5482], ["O", 0.4433, 0.585, 0.9621], ["O", 0.5647, 0.7342, 0.1107], ["O", 0.7463, 0.4286, 0.7061], ["O", 0.3007, 0.3881, 0.9495], ["O", 0.7919, 0.4145, 0.9989], ["O", 0.5476, 0.8331, 0.8585], ["O", 0.5774, 0.385, 0.9131], ["O", 0.948, 0.4831, 0.8264], ["O", 0.1147, 0.0609, 0.8274], ["Sc", 0.2542, 0.7323, 0.6569], ["O", 0.642, 0.2958, 0.2984], ["Sc", 0.2427, 0.1864, 0.7883], ["Sc", 0.8188, 0.9395, 0.3688], ["Sc", 0.6998, 0.0806, 0.6762], ["O", 0.4249, 0.823, 0.2697], ["O", 0.9079, 0.0664, 0.0063], ["Sc", 0.106, 0.323, 0.4939], ["Sc", 0.1352, 0.4479, 0.9022], ["O", 0.3975, 0.7078, 0.75], ["O", 0.482, 0.0295, 0.3978], ["O", 0.5872, 0.6501, 0.5977], ["O", 0.9214, 0.2373, 0.8626], ["O", 0.2672, 0.2117, 0.1439], ["O", 0.291, 0.915, 0.683], ["O", 0.4627, 0.5964, 0.3563], ["O", 0.8668, 0.6575, 0.0711], ["Ga", 0.3913, 0.1207, 0.0619], ["Ga", 0.048, 0.147, 0.2833], ["O", 0.1953, 0.7512, 0.2596], ["O", 0.8495, 0.9057, 0.195], ["Sc", 0.536, 0.8008, 0.6711], ["O", 0.9781, 0.8422, 0.3973], ["Ga", 0.7121, 0.4561, 0.86], ["O", 0.773, 0.515, 0.4987], ["Ga", 0.1401, 0.9357, 0.7322], ["Ga", 0.7891, 0.2207, 0.2872], ["Sc", 0.9512, 0.3327, 0.7184], ["Ga", 0.4911, 0.5867, 0.1217], ["O", 0.6978, 0.615, 0.8393], ["O", 0.1839, 0.7726, 0.4887], ["O", 0.7358, 0.1981, 0.0888], ["O", 0.8097, 0.2177, 0.6486], ["Ga", 0.2746, 0.478, 0.6483], ["Sc", 0.495, 0.0082, 0.8456], ["O", 0.7426, 0.8613, 0.9987], ["Sc", 0.7118, 0.0428, 0.0041], ["Sc", 0.4305, 0.2896, 0.5661], ["O", 0.8023, 0.9923, 0.5467]]}, "structure_after_r2scan": {"lattice_angstrom": [[11.361, 0.108, 0.081], [0.108, 11.503, 0.073], [0.081, 0.073, 11.461]], "sites_fractional": [["Ga", 0.9076, 0.1395, 0.5338], ["O", 0.3568, 0.1143, 0.902], ["O", 0.4252, 0.2523, 0.3781], ["O", 0.0106, 0.4421, 0.5825], ["O", 0.3442, 0.1553, 0.6434], ["O", 0.1583, 0.2306, 0.3513], ["Ga", 0.3329, 0.3514, 0.1072], ["Ga", 0.9522, 0.0813, 0.8464], ["O", 0.0631, 0.6123, 0.9519], ["Sc", 0.8825, 0.8652, 0.6614], ["O", 0.3414, 0.0054, 0.1661], ["O", 0.3452, 0.8205, 0.0198], ["Sc", 0.3074, 0.1315, 0.3094], ["Sc", 0.505, 0.4216, 0.3129], ["Sc", 0.7428, 0.6082, 0.6549], ["O", 0.0263, 0.3902, 0.0358], ["O", 0.0639, 0.8547, 0.0425], ["Sc", 0.2147, 0.8784, 0.1404], ["O", 0.913, 0.6738, 0.6157], ["O", 0.8522, 0.2724, 0.4367], ["Ga", 0.5791, 0.1627, 0.3874], ["Ga", 0.974, 0.7437, 0.9829], ["O", 0.4447, 0.825, 0.5063], ["O", 0.2398, 0.0117, 0.4316], ["Ga", 0.9236, 0.5154, 0.003], ["Ga", 0.4255, 0.7344, 0.9063], ["O", 0.6041, 0.4843, 0.1723], ["O", 0.7198, 0.0852, 0.3327], ["O", 0.8467, 0.9949, 0.7731], ["O", 0.0211, 0.5795, 0.3713], ["O", 0.1826, 0.5653, 0.7432], ["O", 0.1103, 0.7823, 0.7561], ["O", 0.5333, 0.0032, 0.0397], ["O", 0.5998, 0.2007, 0.5484], ["Sc", 0.0136, 0.6339, 0.7622], ["Sc", 0.3767, 0.0014, 0.5575], ["O", 0.5429, 0.4184, 0.4983], ["O", 0.6819, 0.8325, 0.3316], ["O", 0.2654, 0.3668, 0.5364], ["Ga", 0.9301, 0.5534, 0.4972], ["Ga", 0.0955, 0.9422, 0.4609], ["O", 0.0385, 0.2086, 0.6023], ["Sc", 0.3355, 0.7253, 0.3832], ["O", 0.3755, 0.4785, 0.1882], ["O", 0.7175, 0.7998, 0.6975], ["O", 0.4753, 0.2575, 0.0931], ["Sc", 0.7404, 0.7706, 0.1501], ["Ga", 0.0804, 0.7211, 0.369], ["O", 0.9761, 0.0633, 0.4017], ["O", 0.0336, 0.9575, 0.6099], ["Ga", 0.5351, 0.8791, 0.376], ["Ga", 0.9701, 0.9669, 0.1144], ["Sc", 0.6301, 0.335, 0.0809], ["Sc", 0.9001, 0.2603, 0.0315], ["O", 0.9278, 0.2191, 0.2051], ["Ga", 0.4338, 0.4463, 0.8737], ["O", 0.5316, 0.9833, 0.6684], ["O", 0.139, 0.3242, 0.7818], ["Sc", 0.7222, 0.3491, 0.5465], ["Ga", 0.7229, 0.7734, 0.8648], ["Ga", 0.489, 0.5691, 0.5142], ["O", 0.8956, 0.7593, 0.8419], ["Ga", 0.4662, 0.8745, 0.118], ["O", 0.0977, 0.018, 0.1955], ["O", 0.4046, 0.4097, 0.7208], ["O", 0.6403, 0.0905, 0.8457], ["O", 0.331, 0.5998, 0.5516], ["O", 0.4429, 0.5852, 0.9626], ["O", 0.5641, 0.7326, 0.1097], ["O", 0.7498, 0.4284, 0.7077], ["O", 0.3004, 0.3928, 0.9533], ["O", 0.7911, 0.4149, 0.001], ["O", 0.5486, 0.8327, 0.8585], ["O", 0.5779, 0.3866, 0.9127], ["O", 0.947, 0.4824, 0.8275], ["O", 0.1133, 0.0592, 0.825], ["Sc", 0.2537, 0.7307, 0.6585], ["O", 0.6436, 0.2957, 0.295], ["Sc", 0.2391, 0.1838, 0.784], ["Sc", 0.8199, 0.9392, 0.3684], ["Sc", 0.6966, 0.08, 0.6727], ["O", 0.4272, 0.8269, 0.2708], ["O", 0.9084, 0.0643, 0.0045], ["Sc", 0.1064, 0.3214, 0.4925], ["Sc", 0.1343, 0.4461, 0.9036], ["O", 0.3969, 0.7111, 0.753], ["O", 0.482, 0.0329, 0.3962], ["O", 0.5864, 0.649, 0.5992], ["O", 0.9207, 0.2352, 0.861], ["O", 0.265, 0.2142, 0.1458], ["O", 0.2897, 0.914, 0.6817], ["O", 0.4633, 0.5963, 0.3576], ["O", 0.8648, 0.6561, 0.075], ["Ga", 0.3887, 0.1228, 0.0605], ["Ga", 0.049, 0.1467, 0.2805], ["O", 0.1997, 0.7525, 0.2602], ["O", 0.8493, 0.904, 0.1948], ["Sc", 0.5361, 0.8006, 0.6711], ["O", 0.9793, 0.8428, 0.3981], ["Ga", 0.714, 0.4574, 0.8617], ["O", 0.7754, 0.5159, 0.4997], ["Ga", 0.1376, 0.9357, 0.7296], ["Ga", 0.793, 0.2238, 0.2953], ["Sc", 0.9498, 0.3338, 0.7191], ["Ga", 0.4915, 0.5862, 0.1199], ["O", 0.6972, 0.6153, 0.8388], ["O", 0.1852, 0.7751, 0.489], ["O", 0.7335, 0.1957, 0.0774], ["O", 0.8098, 0.2158, 0.6493], ["Ga", 0.2722, 0.4762, 0.6481], ["Sc", 0.4924, 0.0077, 0.8447], ["O", 0.7416, 0.8607, 0.9987], ["Sc", 0.7118, 0.0423, 0.9974], ["Sc", 0.4299, 0.2896, 0.5645], ["O", 0.8028, 0.9907, 0.5474]]}, "run_times": ["r²SCAN and HSE06 on the channel in our DFT code, 2 runs (3 to 12 atoms): 24 to 45 s each on 16 vCPUs (AMD EPYC, Intel Xeon).", "melt, quench and vibrations of the glass with PET-MAD, 6 runs (115 atoms): 1,742 to 2,979 s each on 4 vCPUs (AMD EPYC, Intel Xeon).", "r²SCAN relaxation of the glass in our DFT code, 6 runs (115 atoms): 110 to 466 s each on 16 vCPUs (AMD EPYC, Intel Xeon).", "levels of the glass in our DFT code, once with HSE06 and twice with dielectric-dependent PBE0, 6 runs (115 atoms): 327 to 579 s each on 16 vCPUs (AMD EPYC).", "melt and quench of the film with PET-MAD, 16 runs (147 atoms): 1,223 to 2,974 s each on 4 vCPUs (AMD EPYC, Intel Xeon).", "relaxation of the sheet on the film with PET-MAD and D3, 16 runs (183 atoms): 375 to 988 s each on 4 vCPUs (AMD EPYC, Intel Xeon).", "r²SCAN+rVV10 relaxation of the stack in our DFT code, 16 runs (183 atoms): 73 to 356 s each on 16 vCPUs (AMD EPYC, Intel Xeon)."]}